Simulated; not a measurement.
{"formula": "La3Au4Zn7", "space_group": "C2/m", "property": "orbital make-up of the electronic states", "method": {"name": "r²SCAN, with Löwdin's projections of the states", "program": "our DFT code", "known_error": "In our tests on 61 crystals, our DFT code and VASP agreed within 0.05 eV on a centre and 1 point on a share nine times in ten, but another choice of orbitals often changes a share by 10 to 60% of itself, and typically moves a centre by 0.1 eV, or by 0.3 for an early metal's d and 0.7 for a metal's p."}, "notes": ["Our DFT code projects the states on free atoms' orbitals, made orthogonal by Löwdin's method, and our own script averages over energy, so counts and shares are approximate.", "A shell's centre is the mean energy of the middle 80% of its filled states, over all its element's atoms, and its marks are the means around their 10% and 90% points. Its count includes its share of the bonds, so a formally empty shell has one too.", "In our tests against measurement (in arXiv:1505.05245 and arXiv:2007.11150), r²SCAN put the d states of Zn and Cd 1.6 to 3.2 eV too high.", "Energies are from the Fermi level, and states are counted down to −12 eV, or −17 for La 5d and Zn 3d. A shell may have gaps between its marks, so its centre is a mean and needn't be a level. Weight in a distant band can pull a mark far out, and the centre too.", "Densities of states are of both spins, and are converged to about 5%, except beside narrow peaks and in dips. Those at the Fermi level are averaged over about 0.1 eV, so beside a steep edge they take in its tail.", "The d shell of La is wide enough to take in part of the neighbours' states, so its weight in the filled states and at the Fermi level can be too high.", "The f shell of La is empty in the free atom, so its count is mixed in from other states, and its weight in the filled states and at the Fermi level depends much on the projection.", "These states are calculated without spin–orbit coupling, which would split Au 5d."], "caution": "Some of these results are doubtful; see the notes after them.", "structure": {"cell": {"a": 16.184, "b": 4.518, "c": 9.216, "beta": 123.6}, "sites": [["La", "2a", 0, 0, 0], ["La", "4i", 0.2973, 0, 0.2985], ["Au", "4i", 0.1265, 0, 0.8435], ["Au", "4i", 0.3462, 0, 0.7106], ["Zn", "2c", 0, 0, 0.5], ["Zn", "4i", 0.1344, 0, 0.4225], ["Zn", "4i", 0.3341, 0, 0.9857], ["Zn", "4i", 0.4993, 0, 0.3153]], "relaxed_in": "r²SCAN", "starting_structure": "a calculated one from the Alexandria database"}, "values": {"filled_shells": {"La 5d": {"electrons_per_atom": 2.7, "centre_eV": -2.55, "lower_mark_eV": -6.4, "upper_mark_eV": -0.3}, "La 4f": {"electrons_per_atom": 0.2, "centre_eV": -1.92, "lower_mark_eV": -5.7, "upper_mark_eV": -0.2}, "Au 5d": {"electrons_per_atom": 9.6, "centre_eV": -5.01, "lower_mark_eV": -6.3, "upper_mark_eV": -4.2}, "Zn 3d": {"electrons_per_atom": 10.0, "centre_eV": -7.47, "lower_mark_eV": -7.8, "upper_mark_eV": -6.9}}, "states_at_the_fermi_level_per_eV_per_atom": 0.45, "mean_states_per_eV_per_atom_in_ranges_from_the_fermi_level": {"−1.5 to 0 eV": 0.42, "−0.3 to 0 eV": 0.48, "0 to 0.3 eV": 0.51, "0 to 1.5 eV": 0.5}, "shares_at_the_fermi_level_percent": {"La 5d": 46, "La 4f": 5, "Au 5d": 4, "Zn 3d": 1, "the rest": 44}, "states_at_the_fermi_level_per_eV_per_atom_of_its_element": {"La 5d": 0.96, "La 4f": 0.11, "Au 5d": 0.062, "Zn 3d": 0.007}}, "ground_state": {"method": "r²SCAN", "program": "our DFT code", "energy_above_hull_meV_per_atom": 4, "magnetic_order": "none"}, "notes_on_the_results": {"notes": ["Within 1.5 eV of the Fermi level the density of states, per eV and atom and averaged over about 0.1 eV, is highest (0.56) at −0.40 eV. Within 1.5 eV of the Fermi level it is lowest (0.25) at the lower end of that range.", "The rest of the states lies in shells that aren't named, such as most elements' outer s, or in no orbital, as between the atoms. At the Fermi level it is so large that the named shells are a poor description. Most metals' empty p shells aren't projected on, so their neighbours' counts and shares take in part of that weight."]}, "run_times": {"this_property": ["Our DFT code, r²SCAN single point with density of states (14 atoms, 9×9×9 k-mesh, 16×16×16 k-mesh for the density of states): 7.9 min on 16 vCPUs (Intel Xeon)."]}}